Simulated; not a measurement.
{"series": "Knocking Mo, kicked with any ligands of its own, off bare Mo(100), along the normal, after a modification (4 in the cell, or 5.1 per nm²)", "what_changes": "the modifier, and with it the site", "about": "These values are gathered from the members' own records, and the series may have further members that aren't given here. A pair of members is compared in the methods that have both. The methods disagree on it if two put it in opposite orders, each by more than any stated margin, and it's otherwise too close to tell if one is within that margin. Signs are counted likewise. A percentage is null where the mean size is within the margin. Agreement between methods doesn't show that they're right.", "quantities": [{"quantity": "the least kick that takes it off, in eV", "methods_and_checks": ["Molecular dynamics in r²SCAN in VASP, on few k-points, with each threshold found to within 3%. Where surfaces are compared, each has one site, chosen for its few bonds to the host, and beside a foreign atom if any is. It needn't be the easiest site. A group's atoms all get the same velocity, and the threshold for a recoil of just one of them could be quite different. A sample was searched again in other functionals. Three thresholds in r²SCAN were checked against electron-beam damage. A threshold's largest part is the energy to free an atom, which was checked by 24 elements' cohesive energies, without zero-point or spin–orbit terms. In r²SCAN those are a mean of 0.36 eV (6%) off, and the differences between elements 0.51 eV (25%), of which 94% have the right sign. The three thresholds meet the marks that were set beforehand, but those differences miss theirs, of 20%, so a comparison between elemental solids is rough."], "members": [{"member": "added F: Mo from atom 24, with 10 bonds to F and Mo", "note": "It probably has to squeeze past another atom. Its own record lists doubts.", "r²SCAN": 6.91}, {"member": "added N: Mo from atom 48, with 11 bonds to Mo and N", "r²SCAN": 7.39}, {"member": "added S: Mo from atom 32, with 11 bonds to Mo and S", "r²SCAN": 7.38}]}, {"quantity": "the frozen removal energy, in eV", "methods_and_checks": ["In VASP, on few k-points. The energy to take the kicked atoms far away with every atom frozen, theirs and the slab's, as single points on the r²SCAN structure. The slab and the free atoms are each neutral, and each the lowest that a few starting spins led to. The other methods start from r²SCAN's electronic states, and only rVV10 has long-range dispersion. Nothing relaxes, so it's more than a desorption energy. It can't be measured."], "members": [{"member": "added F: Mo from atom 24, with 10 bonds to F and Mo", "note": "Its own record lists doubts.", "r²SCAN": 6.8, "r²SCAN+rVV10": 7.2, "PBEsol": 8.42, "RPBE": 6.48}, {"member": "added N: Mo from atom 48, with 11 bonds to Mo and N", "r²SCAN": 7.63, "r²SCAN+rVV10": 8.03, "PBEsol": 9.21, "RPBE": 7.31}, {"member": "added S: Mo from atom 32, with 11 bonds to Mo and S", "r²SCAN": 6.43, "r²SCAN+rVV10": 6.84, "PBEsol": 8.18, "RPBE": 6.24}], "agreement": {"margin": 0.1, "all methods": {"on_each_member's_sign": {"agree": 3, "disagree": 0}, "on_each_pair's_order": {"agree": 3, "disagree": 0}}, "r²SCAN+rVV10 against r²SCAN": {"on_each_member's_sign": {"agree": 3, "disagree": 0}, "on_each_pair's_order": {"agree": 3, "disagree": 0}, "mean_difference": 0.403, "mean_absolute_difference_as_percent_of_the_mean_size": 5.8, "mean_absolute_difference_in_changes_between_members_as_percent_of_their_mean_size": 0.8}, "PBEsol against r²SCAN": {"on_each_member's_sign": {"agree": 3, "disagree": 0}, "on_each_pair's_order": {"agree": 3, "disagree": 0}, "mean_difference": 1.65, "mean_absolute_difference_as_percent_of_the_mean_size": 23.7, "mean_absolute_difference_in_changes_between_members_as_percent_of_their_mean_size": 14.2}, "RPBE against r²SCAN": {"on_each_member's_sign": {"agree": 3, "disagree": 0}, "on_each_pair's_order": {"agree": 3, "disagree": 0}, "mean_difference": -0.277, "mean_absolute_difference_as_percent_of_the_mean_size": 4.0, "mean_absolute_difference_in_changes_between_members_as_percent_of_their_mean_size": 10.8}}}]}